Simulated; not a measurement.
{"formula": "PuSe2", "space_group": "P4/nmm", "property": "plasma frequency and Fermi velocity", "method": {"name": "r²SCAN", "program": "The DFT code and BoltzTraP2 26.3.1", "known_error": "In our tests on 28 metals, its plasma frequencies missed the measured ones by 13% in the median and were mostly too high, most of all in the magnets Fe and FeSn, at 1.7 and 2.6 times the measured."}, "notes": ["BoltzTraP2 interpolated the bands from 2208 irreducible k-points. The sums over the Fermi surface are at 300 K, without spin–orbit coupling. The plasma frequency is Drude's, unscreened. All electrons are taken to have one mean free path λ, which isn't calculated. Correlations that make electrons heavier are left out.", "In reality an actinide's 5f bands are much changed by spin–orbit coupling and by correlation, which are left out, so these figures are only a rough guide wherever those bands reach the Fermi level.", "These are the figures of the magnetic order that is given, and can change much with that order.", "The remaining notes are on the crystal's structure and ground state.", "A real form can lie above another if it is made at high pressure or temperature. DFT can also misrank two forms, as r²SCAN puts rutile above anatase, and hcp Co above bcc.", "A partly filled 5f shell has several states in r²SCAN, and a calculation can end in one that is up to 0.1 eV per atom above the lowest, with another gap and another ranking of the magnetic orders.", "r²SCAN puts the filled 5f levels of plutonium too high and the empty ones too low, which can close a gap, and then makes its magnetic order unreliable.", "r²SCAN can give a metal moments that are too large, or that the real one lacks, and can choose the wrong order."], "caution": "The crystal's structure or ground state is in some doubt; see the notes after the results.", "values": {"plasma_frequency_eV": 4.33, "rms_fermi_velocity_1e5_m_per_s": 4.82, "resistivity_times_mean_free_path_1e-16_ohm_m2": 21.8, "lowest_plasma_frequency_eV": 0.44, "highest_plasma_frequency_eV": 5.29, "resistivity_times_mean_free_path_along_best_axis_1e-16_ohm_m2": 14.8, "resistivity_times_mean_free_path_along_worst_axis_1e-16_ohm_m2": 530, "spin_polarisation_of_current_percent": -45}, "structure": {"origin_choice": 2, "cell": {"a": 4.135, "c": 8.397}, "sites": [["Pu", "2c", 0.25, 0.25, 0.2752], ["Se", "2a", 0.75, 0.25, 0], ["Se", "2c", 0.25, 0.25, 0.6379]], "relaxed_in": "r²SCAN", "starting_structure": "a calculated one from the Materials Project"}, "ground_state": {"method": "r²SCAN", "program": "dft", "energy_above_hull_meV_per_atom": 13, "magnetic_order": "ferromagnetic"}, "notes_on_the_results": {"notes": ["The plasma frequency is 5.29 eV in the ab plane and 0.44 along c, with a root mean square of 4.33.", "The resistivity times λ is 14.8 × 10⁻¹⁶ Ω m² in the ab plane and 530 along c, with a harmonic mean of 21.8.", "The mean plasma frequency is 2.26 eV for the majority spin and 3.69 eV for the minority spin, which add in squares. In these sums the two spins have 0.67 and 0.07 states per eV and atom, with root-mean-square velocities of 2.65 and 13.2 × 10⁵ m/s. With one relaxation time, the current's spin polarisation is 45%, in favour of the minority spin.", "The remaining notes are on the crystal's structure and ground state.", "The crystal lies 13 meV per atom above another structure of this formula, one built by analogy with a form of NdSe₂, in space group P2_1/c.", "The ground state's moments on plutonium are the spins alone, without the orbital moments that spin–orbit coupling brings. The real moments on plutonium, and their order, may be quite different, or they may vanish.", "Spin–orbit coupling takes the ground state's density of states at the Fermi level from 0.62 to 0.44 per eV per atom. So large a change may come from a sharp peak, and is then unreliable."]}, "run_times": {"this_property": ["r²SCAN single point with band energies (6 atoms, 576 k-points, bands at 65 k-points, spin-polarised): 46 s on 4 vCPUs (AMD EPYC).", "r²SCAN single point with band energies, 11 runs (6 atoms, 576 k-points, spin-polarised): from 24 s (bands at 147 k-points) to 64 s (bands at 736 k-points) on 16 vCPUs (AMD EPYC), summing to 7.2 min.", "BoltzTraP2, band interpolation and Boltzmann transport, 5 runs (6 atoms, 8 bands): from 11 s (65 irreducible k-points) to 49 s (2,208 irreducible k-points) on 4 vCPUs (AMD EPYC), summing to 1.7 min.", "Together these used 2.1 vCPU-hours."]}}